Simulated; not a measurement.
{"formula": "La4Bi2SbN2", "space_group": "C2/m", "property": "Mössbauer parameters", "of": {"nucleus": "121Sb"}, "method": {"name": "r²SCAN+rVV10", "program": "dft", "known_error": "In our tests its isomer shifts missed 16 measured ones by 0.5 mm/s on average, and its quadrupole couplings missed 83 measured ones of various elements, three of them Sb's, by 10% in the median."}, "notes": ["The parameters are for atoms at rest. Velocities are for the γ ray of 37.13 keV. The coupling is eQVzz, for the ground level's tabulated quadrupole moment Q of −543 mb (Stone, IAEA, INDC(NDS)-0833, 2021).", "The isomer shift is against InSb, from the density at the nucleus by a straight line that is fitted to the measured shifts of 16 sites. In our tests that line put InSb itself at +0.47 mm/s, and not at zero. How well it ranks similar crystals hasn't been tested.", "Spin–orbit coupling is left out, which can move the gradients at and beside Bi and Sb. In our tests it moved some heavy elements' by next to nothing, and Bi's in Bi₂Se₃ by over half."], "values": {"sites": {"Sb": {"isomer_shift_mm_per_s": -0.67, "quadrupole_coupling_mm_per_s": -23.4, "Vzz_1e21_V_per_m2": 53.4, "asymmetry": 0.07, "Vzz_axis": "towards a neighbouring Bi"}}}, "structure": {"cell": {"a": 18.046, "b": 4.142, "c": 7.571, "beta": 113.72}, "sites": [["La", "4i", 0.2221, 0, 0.2787], ["La", "4i", 0.4437, 0, 0.6426], ["Bi", "4i", 0.121, 0, 0.7718], ["Sb", "2a", 0, 0, 0], ["N", "4i", 0.3175, 0, 0.6155]], "relaxed_in": "r²SCAN+rVV10", "starting_structure": "a calculated one from the Alexandria database"}, "ground_state": {"method": "r²SCAN+rVV10", "program": "dft", "energy_above_hull_meV_per_atom": 69, "magnetic_order": "none"}, "notes_on_the_results": {"notes": ["By Löwdin's projections, Sb's valence shell holds 1.62 s and 3.54 p electrons, of which the p orbital along the axis of Vzz holds 0.88 electrons, and the two across it 1.33 each on average. These counts move charge from anions to cations, so they compare only between sites with like neighbours, and to about 0.03 electron. In our tests such counts followed large changes of a gradient, but not always those of about 10%. In a few test crystals an s electron was worth about −19 mm/s of shift, and a p electron +1.", "The remaining notes are on the crystal's structure and ground state.", "Spin–orbit coupling takes the ground state's density of states at the Fermi level from 0.14 to 0.18 per eV per atom."]}, "run_times": {"this_property": ["r²SCAN+rVV10 single point with electric field gradients, 2 runs (9 atoms): 24 s (800 k-points) and 48 s (1,760 k-points) on 16 vCPUs (AMD EPYC).", "r²SCAN+rVV10 single point (9 atoms, 405 k-points): 21 s on 16 vCPUs (AMD EPYC).", "Together these used 25 vCPU-minutes."]}}